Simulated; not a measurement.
{"formula": "VCr5Ge2", "space_group": "P-4m2", "property": "a calculation that gave no result", "of": {"calculation": "the spins' linear response", "settings": {"transition": "Curie", "functional": "r2SCAN"}}, "method": {"name": "the spins' linear response, for the crystal as relaxed in r²SCAN", "program": "dft"}, "notes": ["The remaining notes are on the crystal's structure and ground state.", "r²SCAN puts the magnetic metals Cr, Fe and Co too low in energy beside many of their compounds, so one that has been made can seem unstable, most of all where that element is among its competing phases.", "r²SCAN can give a metal moments that are too large, or that the real one lacks, and can choose the wrong order."], "structure": {"cell": {"a": 4.582, "c": 4.571}, "sites": [["V", "1a", 0, 0, 0], ["Cr", "1d", 0, 0, 0.5], ["Cr", "4k", 0.2522, 0.5, 0.2476], ["Ge", "2g", 0, 0.5, 0.7456]], "relaxed_in": "r²SCAN", "starting_structure": "a calculated one from the Open Quantum Materials Database"}, "ground_state": {"method": "r²SCAN", "program": "dft", "energy_above_hull_meV_per_atom": 71, "magnetic_order": "ferrimagnetic"}, "notes_on_the_results": {"notes": ["The calculation in r²SCAN gave no ordering temperature. The response couldn't be completed, as happens where a moment dies on the finer mesh or the state is unstable, so there are no values."]}, "run_times": {"this_calculation": ["r²SCAN single point (8 atoms, 150 k-points, spin-polarised, light settings): 11 s on 4 vCPUs (AMD EPYC).", "r²SCAN single point with exchange couplings, stopped by an error (8 atoms, 972 k-points, spin-polarised): 4.7 min on 16 vCPUs (AMD EPYC).", "Together these used 75 vCPU-minutes."]}}